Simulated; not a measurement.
{"step": "TiF4* + SiI3* → TiF3* + SiFI3*", "face": "C49-TiSi₂(021)", "about": "Part of a network of reactions for the thermal atomic layer deposition of TiSi2 on itself. The slab was cut from the crystal at rev-vdW-DF2's lattice (a = 3.537, b = 13.585, c = 3.572 Å), and is 8.6 Å thick, with its lowest 56% of atoms held and Si outermost. In rev-vdW-DF2 it had the lowest surface energy, by only 0.1%, of 34 endings of 9 low-index faces that aren't polar, each in its smallest cell, at chemical potentials midway between those of the film's equilibria with its two neighbouring solids. In rev-vdW-DF2's tests of this slab with Cl, CO and an adatom, a finer k-mesh than the energies' moved an energy of adsorption by up to 0.010 eV (0.7%), a wider cell (where the site was the same) by 0.01 eV (0.8%), and more held layers by 0.04 eV (3.3%), where the percentages are of those energies' mean size. By rev-vdW-DF2's static energies this ending would take up more Si even at the film's Si-poor limit, so a lone fragment here binds to a face that would probably be partly covered. The solid TiSi2 of a cycle's reactions is the usual form, against which this one's static energy is -0.015 eV an atom in rev-vdW-DF2. The film is taken to be this form of the crystal, though it may grow in another, or be amorphous.", "method": "Plane-wave PAW DFT in our DFT code. rev-vdW-DF2 made the structures and vibrations, from starts that learned potentials proposed, and r²SCAN+rVV10, optB88-vdW and RPBE are single points on those structures. optB88-vdW is close kin to rev-vdW-DF2, so their agreement shows little, and RPBE has no dispersion, so it binds large fragments too weakly. A star marks what is adsorbed. Each fragment is alone in its cell on a clean face, where a film that grows is crowded and rough. Energies are electronic, with no zero-point energy unless they say so. The slab is Ti30Si60, with its lowest 50 atoms held, in a cell of 1.36 nm² by 27.5 Å, with a dipole correction. Its k-mesh is 2×2 shifted for structures and 3×3 for energies, which are extrapolated from a Gaussian smearing of 0.2 eV. Each energy had a search for lower electronic states. rev-vdW-DF2's also tested for a magnet, and the other methods have spin only where it found one. Wavenumbers are with the slab held still, so by the reduced mass the stretch of a bond to one of its atoms is too low, by up to about half where that atom is much the lighter. Reactants and products are each at their lowest found, and apart, from runs that aren't among those timed here. For a metal complex that any cycle doses, a whole silane, H2, O2, O3 and N2O, that is only among the forms in which it lands from the gas. Atoms count as bonded within 1.22 times the sum of their covalent radii plus 0.1 Å, and hollows of different stacking aren't told apart.", "search": "The learned potential PET-MAD began 36 scans and 80 guesses with the bonds half made, and refined the lowest, which it also tried at 24 other places. Another learned potential climbed from 32 copies of the lowest tops. DFT tried 3 of the lowest paths, and a lower one may exist. Moves between sites and conformers are taken to be faster than the step. One calculator jumped between all these structures, which is the likely cause of any warning on its trajectory's energy.", "known_errors": ["Against 15 barriers of small molecules on Ru, Rh, Ir and NiAl, derived from measurements (three are those of functionals that match molecular beams, one of them RPBE), the mean absolute error was 0.41 eV (46% of the mean size) in rev-vdW-DF2, 0.50 (55%) in r²SCAN+rVV10, 0.35 (39%) in optB88-vdW and 0.16 (18%) in RPBE. On average rev-vdW-DF2 put the 7 from the gas 0.56 eV (77%) too low, the 5 splittings on the surface 0.29 eV (31%) too low and the 3 recombinations 0.28 eV (22%) too high. In rev-vdW-DF2, 29 differences between them of over 0.2 eV (0.87 on average) were 58% off, and 86% had the right sign. So rev-vdW-DF2 missed our pass mark (0.2 eV and 25%, with differences under 50% off and 85% right in sign). RPBE met it. Trends between faces are barely tested. No measured case had a halogen, a precursor or a large ligand, or was on Mo or a silicide.", "In all 26 whole reactions that were checked against tabulated enthalpies (of metal halides, carbonyls and RuO₄), all four methods put the way from the gaseous precursor to the film too far uphill, by a mean 1.6 to 1.9 eV a molecule (47% to 57% of the mean size). Their spread doesn't show this error, and how it's shared among the steps is unknown.", "A random 162 steps were searched again on PET-MAD alone, about three times as hard and from another seed. In rev-vdW-DF2 its top was over 0.1 eV lower (about 14% of a typical barrier) in 24, and that much higher in 11. Only 10 of the lower ones were converged saddles that lead to the products, and those were at most 0.5 eV lower.", "As a test of the program alone, VASP made r²SCAN+rVV10 single points on the same structures for 1099 steps of smaller fragments without spin. Its barriers differed from our DFT code's by a mean 0.004 eV (0.6% of their mean size), and by at most 0.03."], "outcome": "The top is a saddle that was converged on DFT's forces, with a negative curvature along its mode. DFT relaxations from its two sides gave the structures before and after it. Those could stop at 0.05 eV/Å, so either may be a shelf and no true minimum.", "top_above_the_reactants_eV": {"r²SCAN+rVV10": 0.5, "optB88-vdW": 0.49, "RPBE": 0.46}, "rates": {"about": "By transition-state theory, at kT/h over the highest in free energy of the top and the two sides, with no tunnelling, diffusion or count of equivalent paths. Where two fragments meet, a constant is per site, and is to be multiplied by both coverages. The adsorbate's atoms vibrate harmonically on a rigid slab, with imaginary modes and those under 50 cm⁻¹ raised to that, which understates the entropy of what is loosely bound.", "°C": [200, 300, 400], "forward": {"rev-vdW-DF2_zero_point_change_to_the_top_eV": -0.01, "rev-vdW-DF2_prefactor_over_the_top_at_300_°C_per_s": "2.6e+12", "log10_rate_constant_per_s": {"rev-vdW-DF2": [6.1, 7.2, 8.0], "r²SCAN+rVV10": [7.2, 8.2, 8.8], "optB88-vdW": [7.3, 8.2, 8.9], "RPBE": [7.6, 8.5, 9.1], "range": [1.5, 1.3, 1.1], "range_without_RPBE": [1.2, 1.0, 0.9]}}, "backward": {"rev-vdW-DF2_zero_point_change_to_the_top_eV": -0.05, "rev-vdW-DF2_prefactor_over_the_top_at_300_°C_per_s": "1.8e+14", "log10_rate_constant_per_s": {"rev-vdW-DF2": [10.7, 11.4, 11.9], "r²SCAN+rVV10": [8.3, 9.4, 10.2], "optB88-vdW": [9.7, 10.6, 11.2], "RPBE": [11.4, 12.0, 12.4], "range": [3.1, 2.6, 2.2], "range_without_RPBE": [2.4, 2.0, 1.7]}}}, "in_rev-vdW-DF2": {"apart": {"TiF4*": "no bond to the slab", "SiI3*": "I to 1 Si and 1 Ti; Si to 1 Si and 1 Ti; I to 1 Si and 2 Ti", "TiF3*": "Ti to 3 Si and 2 Ti; F to 1 Ti (×2)", "SiFI3*": "no bond to the slab"}, "along_the_path": {"before": {"eV_against_the_top_on_the_structures_mesh": -0.23, "parting_Ti1–F3_Å": 1.76, "forming_F3–Si7_Å": 3.67, "bonded": "Si to 1 Si; I to 1 Si and 1 Ti"}, "top": {"eV_against_the_top_on_the_structures_mesh": 0.0, "parting_Ti1–F3_Å": 1.87, "forming_F3–Si7_Å": 2.2, "bonded": "Si to 1 Si; I to 1 Si and 1 Ti"}, "after": {"eV_against_the_top_on_the_structures_mesh": -0.95, "parting_Ti1–F3_Å": 4.15, "forming_F3–Si7_Å": 1.61, "bonded": "Ti to 1 Si and 1 Ti; F to 1 Ti; Si to 1 Si; I to 1 Si and 1 Ti"}}, "at_the_top": {"bonds_to_the_slab_Å": {"Si7–Si(s)": [2.39], "I9–Si(s)": [2.62], "I9–Ti(s)": [2.97]}, "own_bonds_Å": {"Ti1–F2": 1.77, "Ti1–F3": 1.87, "Ti1–F4": 1.76, "Ti1–F5": 1.77, "Ti1–I6": 3.17, "F3–Si7": 2.2, "I6–Si7": 2.61, "Si7–I8": 2.5, "Si7–I9": 2.98}, "bader_charge_e": -0.51, "bader_charges_e": {"Ti1": 2.28, "F2": -0.59, "F3": -0.74, "F4": -0.59, "F5": -0.61, "I6": -0.36, "Si7": 0.83, "I8": -0.37, "I9": -0.36}, "work_function_eV": {"clean": 4.95, "with_it": 4.84}, "d_band_centre_of_the_bonded_atoms_when_clean_eV": 1.01, "largest_move_of_a_slab_atom_Å": 0.38, "wavenumbers_cm-1": "125i 11 20 24 31 39 43 45 57 66 72 73 87 107 109 121 161 187 209 218 234 309 352 504 682 715 757", "structure_Å": "Ti1 0.00 0.00 3.49; F2 -1.29 1.17 3.17; F3 1.25 0.76 2.33; F4 0.35 0.23 5.20; F5 -0.83 -1.52 3.14; I6 2.56 -1.87 3.44; Si7 3.29 0.08 1.87; I8 4.13 2.02 3.21; I9 6.03 -1.08 1.64; Si(s) 2.62 0.15 -0.42; Ti(s) 7.01 -0.13 -1.00; Si(s) 5.18 -2.28 -0.53"}}, "notes": ["TiF4* is taken as it lands from the gas, with no full bond from its Ti to the slab. A form with one may be much lower, and may be the one in which it lands on another face.", "SiFI3* is taken as it lands from the gas, with no full bond from its Si to the slab. A form with one may be much lower, and may be the one in which it lands on another face.", "Past the top further bonds part, to give TiF3* + SiFI2* + I*, so the path doesn't end at the equation's products, and any backward rate follows only from detailed balance."], "doubts": ["Some of these results are doubtful; see the notes after them."], "notes_on_the_results": {"doubts": ["SiI3* moves an atom of the slab by 1.19 Å, so it doesn't simply lie on the face as that was cut.", "TiF3* moves an atom of the slab by 1.23 Å, so it doesn't simply lie on the face as that was cut."]}, "run_times": ["a search for a fragment's poses with the learned potential PET-MAD (95 atoms): 435 s on 16 vCPUs (AMD EPYC).", "a search for a step's saddles with the learned potential PET-MAD (99 atoms): 4,380 s on 16 vCPUs (AMD EPYC).", "rev-vdW-DF2 search for a saddle and its ends in our DFT code, with the learned potential PET-MAD choosing the steps, 2 runs (99 atoms): 1,463 to 6,776 s each on 16 vCPUs (Intel Xeon).", "rev-vdW-DF2 relaxation of a slab in our DFT code (90 atoms): 52 s on 16 vCPUs (Intel Xeon).", "rev-vdW-DF2 single point on a slab in our DFT code, with a search for lower electronic states, 3 runs (90 to 99 atoms): 22 to 440 s each on 16 vCPUs (AMD EPYC).", "r²SCAN+rVV10 single point on a slab in our DFT code, with a search for lower electronic states, 2 runs (90 to 99 atoms): 124 to 507 s each on 16 vCPUs (AMD EPYC, Intel Xeon).", "optB88-vdW single point on a slab in our DFT code, with a search for lower electronic states, 2 runs (90 to 99 atoms): 65 to 68 s each on 16 vCPUs (AMD EPYC, Intel Xeon).", "RPBE single point on a slab in our DFT code, with a search for lower electronic states, 2 runs (90 to 99 atoms): 38 to 56 s each on 16 vCPUs (AMD EPYC).", "searches for saddles and their ends with a learned potential, and not DFT (99 atoms): 27 s on one shared H100.", "rev-vdW-DF2 force constants of an adsorbate by finite differences in our DFT code, 2 runs (99 atoms): 447 to 610 s each on 16 vCPUs (AMD EPYC)."]}